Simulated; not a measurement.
{"molecule": "GaMeF2", "what": "The cross section and rate for the ionisation of difluoro(methyl)gallium by electrons, with its polarisability, in the gas", "formula": "CH3F2Ga", "ligands": {"Me": "methyl"}, "about": "Each species is calculated as one molecule in vacuum, in its lowest form found. Molecules are chosen to fill series, and some have never been made.", "series": ["The ions of MMeF2, in the gas", "The ions of GaF2X, in the gas", "The ions of GaMeX2, in the gas", "The ions of GaMe₃₋ₙFₙ, in the gas", "The ions of GaMeFₙ, in the gas"], "method": {"structure": "The lowest form found of the neutral, a singlet, from starts that the learned potential OrbMol-v2 proposed. It was relaxed in ωB97X-D3(BJ), in PySCF.", "cross_section": "The binary-encounter-Bethe (BEB) model of Kim and Rudd (Phys. Rev. A 50, 3954), a formula with no fitted constant, on the binding and kinetic energies of Hartree–Fock orbitals from PySCF 2.15.1. Those are in def2-TZVP. The level with the largest share (95%) of the orbital that ωB97X-D3(BJ)'s ion lacks is moved to ωB97M-V's vertical ionisation energy, as is any that lies above that, and the others keep Hartree–Fock's energies, which are often too deep. The rates depend strongly on those levels, so they're rougher than the peak. It's the total over all the ions that a collision gives, but leaves out excitation followed by autoionisation. Orbitals of like energies are listed together. Atoms beyond Ne have that basis uncontracted, and SBKJC core potentials, after Huo and Kim (Chem. Phys. Lett. 319, 576). Ionisation from those cores is left out.", "on_G₀W₀'s_levels": "The same sum, on ωB97X-D3(BJ)'s orbitals in that basis, with their binding energies from PySCF's G₀W₀ (density-fitted, by analytic continuation), and with no level moved. Each estimates a band of the photoelectron spectrum, without spin–orbit coupling, though beyond about 20 eV a real band often breaks up into satellites. Levels that DFT puts deeper than 40 eV only keep DFT's energies, and are marked so. A level's make-up is Löwdin's, in the free atoms' orbitals.", "dipole_and_polarisability": "ωB97M-V without its VV10 term, in PySCF, with all electrons in x2c-TZVPPall and diffuse functions. The polarisability is the electronic part alone, from the dipole in small static fields."}, "checks_against_measurements": ["On 13 measured peak cross sections of main-group molecules (etchants, CO2 and halides of Si, Ga, Ge and Sn), BEB on Hartree–Fock's levels is off by a mean of 1.54 Å² (20.6%), and it misses the limits that were set beforehand (20% in values, 50% in their differences, and 85% of those with the right sign). Its mean signed error is -9.8%, and its largest is 3.71 Å². Its differences between related molecules are 38% off, and 10 of the 11 that are clearly not zero have the right sign. On those 13, BEB on G₀W₀'s levels is off by 22.7%, and misses the limits too. On 7 more (alcohols, oxides of nitrogen and C2H2), which are too few to judge, the two are off by 12.5% and 20.6%, or 16.1% and 19.5% with a rough value for SiMe4.", "The rates, and the cross sections away from the peak, aren't checked.", "On 240 measured photoelectron bands up to 20 eV, of 50 small closed-shell molecules with no metal (matched in order), G₀W₀ is off by a mean of 0.24 eV (1.6%) and at most 1.0 eV, which passes the limit of 3% that was set beforehand. On 58 measured first bands of closed shells, many with heavy atoms, G₀W₀ is off by a mean of 0.15 eV (1.3%) and at most 0.5 eV, which passes the limit of 3% that was set beforehand. Radicals' aren't checked.", "On 16 measured polarisabilities (of hydrides, halides, three metallocenes and OsO4), ωB97M-V is off by a mean of 0.31 Å³ (3.6%), which passes the limit of 6% that was set beforehand, as do its trends. It had no case like this one, so this counts as unchecked."], "vertical_ionisation_energy_eV": {"ωB97M-V": 12.22, "PBE0-D3(BJ)": 11.98, "r²SCAN-D4": 11.71, "B2GP-PLYP-D3(BJ)": 12.24, "CCSD(T)": 12.37}, "Hartree–Fock_orbitals_[binding_eV,kinetic_eV,electrons]": [[13.0, 43.1, 2, "moved to the ionisation energy"], [15.9, 32.3, 2], [15.9, 39.7, 2], [16.1, 85.9, 4], [16.7, 77.3, 4], [17.0, 75.4, 2], [18.5, 71.4, 2], [26.2, 38.3, 2], [33.0, 347.7, 10], [41.4, 107.7, 4], [124.2, 166.6, 6], [180.2, 88.5, 2], [306.1, 435.9, 2], [714.1, 1013.4, 4]], "BEB_cross_section_Å²": {"15 eV": 0.194, "20 eV": 1.26, "30 eV": 3.47, "50 eV": 5.8, "70 eV": 6.71, "100 eV": 7.05, "200 eV": 6.33, "500 eV": 4.2, "1000 eV": 2.71}, "its_peak": {"eV": 103, "Å²": 7.05}, "BEB_rate_coefficient_for_Maxwellian_electrons_m³_per_s": {"kT = 2 eV": {"value": 3.4e-17, "with_the_methods'_highest_and_lowest_ionisation_energies": [3.2e-17, 4.3e-17]}, "kT = 3 eV": {"value": 4.6e-16, "with_the_methods'_highest_and_lowest_ionisation_energies": [4.4e-16, 5.2e-16]}, "kT = 5 eV": {"value": 4.6e-15, "with_the_methods'_highest_and_lowest_ionisation_energies": [4.5e-15, 4.9e-15]}, "kT = 10 eV": {"value": 3.3e-14, "with_the_methods'_highest_and_lowest_ionisation_energies": [3.3e-14, 3.4e-14]}}, "on_G₀W₀'s_levels": {"G₀W₀_levels_[binding_eV,kinetic_eV,electrons,make-up]": [[12.4, 59.9, 2, "49% C 2p, 34% F 2p"], [14.1, 89.8, 4, "98% F 2p"], [14.7, 76.7, 6, "79% F 2p"], [15.3, 29.3, 2, "55% C 2p, 34% H 1s"], [15.6, 39.2, 2, "45% C 2p, 26% H 1s"], [16.8, 66.5, 2, "65% F 2p, 20% Ga 4s"], [23.4, 50.8, 2, "48% C 2s, 36% H 1s"], [27.6, 346.1, 10, "97% Ga 3d"], [35.6, 108.0, 4, "88% F 2s"], [106.2, 165.5, 6, "100% Ga 3p", "DFT's"], [157.0, 87.8, 2, "99% Ga 3s", "DFT's"], [280.2, 435.5, 2, "99% C 1s", "DFT's"], [672.5, 1012.9, 4, "100% F 1s", "DFT's"]], "BEB_cross_section_Å²": {"15 eV": 0.226, "20 eV": 1.73, "30 eV": 4.2, "50 eV": 6.77, "70 eV": 7.73, "100 eV": 8.06, "200 eV": 7.21, "500 eV": 4.78, "1000 eV": 3.08}, "its_peak": {"eV": 100, "Å²": 8.06}, "BEB_rate_coefficient_for_Maxwellian_electrons_m³_per_s": {"kT = 2 eV": 4.5e-17, "kT = 3 eV": 6.1e-16, "kT = 5 eV": 5.9e-15, "kT = 10 eV": 4e-14}, "agreement": "Its first level, at 12.38 eV, is 1% above ωB97M-V's vertical ionisation energy. Its peak is 14% above that on Hartree–Fock's levels, and its rate at kT = 3 eV is 33% above theirs."}, "in_ωB97M-V": {"dipole_moment_D": 3.68, "mean_polarisability_Å³": 5.73}, "atoms_in_ωB97X-D3(BJ)_Å": "Ga 0.000 0.000 0.000; C 0.248 0.297 1.896; H 1.241 -0.042 2.194; H 0.139 1.354 2.133; H -0.490 -0.280 2.456; F 0.066 -1.569 -0.775; F -0.324 1.253 -1.179", "run_times": ["ωB97X-D3(BJ) relaxations of a neutral species, with its vibrations, and its single points in four functionals and with spin–orbit coupling, and its ions at that structure, its Hartree–Fock orbitals and its dipole in small fields, in PySCF (7 atoms): 198 s on 4 vCPUs (AMD EPYC).", "ωB97X-D3(BJ) single points of a neutral and its cation, with the neutral's Hartree–Fock orbitals and G0W0 levels, in PySCF (7 atoms): 44 s on 4 vCPUs (AMD EPYC)."]}